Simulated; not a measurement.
{"formula": "Cu3SbS2", "space_group": "C2/m", "property": "plasma frequency and Fermi velocity", "method": {"name": "r²SCAN", "program": "The DFT code and BoltzTraP2 26.3.1", "known_error": "In our tests on 28 metals, its plasma frequencies missed the measured ones by 13% in the median and were mostly too high, most of all in the magnets Fe and FeSn, at 1.7 and 2.6 times the measured."}, "notes": ["BoltzTraP2 interpolated the bands from 676 irreducible k-points. The sums over the Fermi surface are at 300 K, without spin–orbit coupling. The plasma frequency is Drude's, unscreened. All electrons are taken to have one mean free path λ, which isn't calculated. Correlations that make electrons heavier are left out."], "values": {"plasma_frequency_eV": 3.23, "rms_fermi_velocity_1e5_m_per_s": 3.83, "resistivity_times_mean_free_path_1e-16_ohm_m2": 19.3, "lowest_plasma_frequency_eV": 2.02, "highest_plasma_frequency_eV": 3.99, "resistivity_times_mean_free_path_along_best_axis_1e-16_ohm_m2": 13.4, "resistivity_times_mean_free_path_along_worst_axis_1e-16_ohm_m2": 41.3}, "structure": {"cell": {"a": 20.608, "b": 3.813, "c": 5.924, "beta": 106.2}, "sites": [["Cu", "4i", 0.0527, 0, 0.1912], ["Cu", "4i", 0.2723, 0, 0.2044], ["Cu", "4i", 0.3867, 0, 0.1064], ["Sb", "4i", 0.3743, 0, 0.5701], ["S", "4i", 0.0564, 0, 0.8077], ["S", "4i", 0.2865, 0, 0.8086]], "relaxed_in": "r²SCAN", "starting_structure": "a calculated one from the Alexandria database"}, "ground_state": {"method": "r²SCAN", "program": "dft", "energy_above_hull_meV_per_atom": 98, "magnetic_order": "none"}, "notes_on_the_results": {"notes": ["The plasma frequency is 3.99 eV along b, 3.36 normal to the ab plane and 2.02 along a, with a root mean square of 3.23. On their own k-mesh, these sums have 0.51 states per eV and atom at the Fermi level.", "The resistivity times λ is 13.4 × 10⁻¹⁶ Ω m² along b, 17.6 at 2° from the normal to the ab plane and 41.3 at 2° from a, with a harmonic mean of 19.3."]}, "run_times": {"this_property": ["r²SCAN single point with band energies, 5 runs (12 atoms, 192 k-points): from 14 s (bands at 264 k-points) to 53 s (bands at 676 k-points) on 16 vCPUs, summing to 3.2 min.", "BoltzTraP2, band interpolation and Boltzmann transport, 3 runs (12 atoms, 7 bands): from 4 s (95 irreducible k-points) to 6 s (676 irreducible k-points) on 4 vCPUs (AMD EPYC), summing to 15 s.", "Together these used 53 vCPU-minutes."]}}